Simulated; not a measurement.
{"formula": "Hf4Mn3Ir", "space_group": "Pmmm", "property": "magnetic ground state among collinear orders", "method": {"name": "r²SCAN", "program": "dft", "known_error": "On metals of V to Ni other than oxides and halides in our tests, it told rightly whether a magnet has a net moment or is an antiferromagnet in 82 of 96, made strong magnets' net moments 14% too large on average, and gave moments to 13 of 22 that have no magnetic order. Its competing phases and elements may have used any of our builds. Put on one zero, their energies agreed within 0.13 meV per atom in nine of ten, but about one magnetic run in fifty ended in another state."}, "notes": ["The moments are spins alone, and a site's is that within a sphere whose radius is about 0.4 of its atom's shortest bond.", "A label such as Hf1 counts that element's sites, in the structure's order.", "The values with spin–orbit coupling rest on a further run, with no atom moved and the spins started along c. All the others leave it out.", "Moments that are too large can reverse the polarisation's sign, as they do in iron.", "In our tests r²SCAN made most magnetic metals' net moments too large, a few by over half. A weak moment can be several times too large, and even a large one may not be real.", "r²SCAN's large moments on Mn made several metals' volumes over 5% too large in our tests."], "caution": "Some of these results are doubtful; see the notes after them.", "values": {"magnetic_order": "ferromagnetic", "kind_of_order_is_decided_in_this_method": true, "net_moment_μB_per_formula_unit": 6.54, "magnetisation_T": 0.54, "site_moments_μB": {"Hf1": -0.48, "Hf2": -0.3, "Hf3": -0.43, "Mn1": 3.21, "Mn2": 3.11, "Ir": 0.21}, "spin_polarisation_at_fermi_level_percent": -45, "with_spin_orbit": {"sizes_of_spin_moments_μB": {"Hf": {"from": 0.28, "to": 0.45}, "Mn": 3.19, "Ir": 0.23}, "net_spin_moment_μB_per_formula_unit": 6.89}, "without_it_on_the_same_k_points": {"sizes_of_spin_moments_μB": {"Hf": {"from": 0.29, "to": 0.46}, "Mn": {"from": 3.14, "to": 3.24}, "Ir": 0.24}, "net_spin_moment_μB_per_formula_unit": 6.77}, "list_of_orders": [{"order": "parallel spins", "energy_meV_per_magnetic_atom": 0}, {"order": "spins opposed in none of the Mn1–Mn1 pairs at 3.21 Å, none of the Mn1–Mn2 pairs at 3.28 Å, none of the Mn2–Mn2 pairs at 4.64 Å and all at 4.74 Å", "energy_meV_per_magnetic_atom": 28}, {"order": "spins opposed in none of the Mn1–Mn1 pairs at 3.21 Å, half of the Mn1–Mn2 pairs at 3.28 Å, all of the Mn2–Mn2 pairs at 4.64 Å and all at 4.74 Å", "energy_meV_per_magnetic_atom": 47}, {"order": "spins opposed in all of the Mn1–Mn1 pairs at 3.21 Å, none of the Mn1–Mn2 pairs at 3.28 Å, none of the Mn2–Mn2 pairs at 4.64 Å and none at 4.74 Å", "energy_meV_per_magnetic_atom": 95}]}, "structure": {"cell": {"a": 3.212, "b": 4.645, "c": 9.378}, "sites": [["Hf", "1a", 0, 0, 0], ["Hf", "1c", 0, 0, 0.5], ["Hf", "2r", 0, 0.5, 0.2514], ["Mn", "1f", 0.5, 0.5, 0], ["Mn", "2s", 0.5, 0, 0.2474], ["Ir", "1h", 0.5, 0.5, 0.5]], "relaxed_in": "r²SCAN", "starting_structure": "a calculated one from the Alexandria database"}, "ground_state": {"method": "r²SCAN", "program": "dft", "energy_above_hull_meV_per_atom": 129}, "notes_on_the_results": {"notes": ["By their coarse meshes of k-points, the list's energies can be several meV off.", "The polarisation is averaged over about 0.1 eV, and is negative since it favours the minority spin.", "The opposed moments on Hf are too small to count in the order's name, and over 0.5 μB they would make it ferrimagnetic.", "This is the lowest state found from 27 collinear starts. The list's distances and energies, per Mn, are from rougher runs with fewer k-points, on one structure close to the final one. With the two compared states relaxed and with the full k-points, the best other state (spins opposed in all of the Mn2–Mn2 pairs at 4.64 Å and all at 4.74 Å) lies 4.2 meV per Mn higher. The list leaves out further states, from +159 up.", "The best other state has relaxed into a structure that differs from the ground state's by a strain of up to 2.9% and shifts of up to 0.11 Å. A start with parallel spins that is relaxed from there reaches no clearly lower form."]}}